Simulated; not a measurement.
{"formula": "Bi2SbTe3", "space_group": "P-3m1", "property": "surface energy and work function", "of": {"face": "(0 0 0 1)", "termination": "Te, with Bi at 1.71 Å, Te at 3.76 Å, Bi at 5.80 Å, Te at 7.53 Å and Sb at 10.09 Å beneath it as cut"}, "method": {"name": "r²SCAN+rVV10 on a slab", "program": "dft", "known_error": "In our r²SCAN tests, work functions were 0.2 eV too low on average and up to 0.7 (37 faces of 16 crystals), and five elements' mean surface energies within 21% of measurement; compounds' are untested."}, "notes": ["The surface stress is rough: in our test on one face of a metal, it went from 0.8 to 1.9 N/m with the mesh and the thickness.", "Layers, chains or molecules can stay where the learned potential left them, with forces under the limit, so the outer atoms' moves are unsure.", "The cut breaks no bond between nearest neighbours.", "The slab is bare and stoichiometric. A learned potential (PET-OMat) chose its cut and starting positions, from which r²SCAN+rVV10 relaxed it. A reconstruction may have been missed, and no other thickness was tried.", "The values leave out spin–orbit coupling."], "caution": "The crystal's structure or ground state is in some doubt; see the notes after the results.", "structure": {"cell": {"a": 4.382, "c": 24.654}, "sites": [["Bi", "2c", 0, 0, 0.1299], ["Bi", "2d", "1/3", "2/3", 0.2955], ["Sb", "2d", "1/3", "2/3", 0.5304], ["Te", "2c", 0, 0, 0.3656], ["Te", "2d", "1/3", "2/3", 0.0603], ["Te", "2d", "1/3", "2/3", 0.7871]], "relaxed_in": "r²SCAN+rVV10", "starting_structure": "a calculated one from the Open Quantum Materials Database", "slab": {"atoms": 12, "thickness_A": 24.7, "surface_cell": {"a": 4.38, "b": 4.38, "gamma": 120.0}}}, "values": {"surface_energy_J_per_m2": 0.16, "cleavage_energy_meV_per_A2": 19.4, "work_function_eV": 4.51, "tensile_surface_stress_averaged_over_directions_N_per_m": 0.2, "outer_atoms_move_out_from_slab_middle_A": {"Te": 0.0}}, "ground_state": {"method": "r²SCAN+rVV10", "program": "dft", "energy_above_hull_meV_per_atom": 7, "magnetic_order": "none"}, "notes_on_the_results": {"notes": ["The remaining notes are on the crystal's structure and ground state.", "The ground state's bands, in r²SCAN+rVV10, touch or overlap only slightly, and that functional can close a real gap.", "Spin–orbit coupling takes the ground state's density of states at the Fermi level from 0.02 to 0.08 per eV per atom."]}, "run_times": {"this_property": ["The learned potential PET-OMat, first guess at the structure, which DFT may not use (12 atoms): 10 s on 4 vCPUs (Intel Xeon).", "The learned potential PET-OMat, screening and relaxations of candidate slabs (at most 128 atoms, 14 faces): 6.0 min on 16 vCPUs (AMD EPYC).", "r²SCAN+rVV10 relaxation in a fixed cell (12 atoms, 81 k-points, cell with vacuum, 4 steps): 12 s on 16 vCPUs (AMD EPYC).", "r²SCAN+rVV10 single point (12 atoms, 169 k-points, cell with vacuum): 9 s on 16 vCPUs (AMD EPYC).", "r²SCAN+rVV10 single point (12 atoms, 507 k-points): 47 s on 4 vCPUs (Intel Xeon 6975P-C).", "Together these used 1.8 vCPU-hours."]}}